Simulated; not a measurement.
{"material": "amorphous Si₅₈B₄₂ oxide", "nominal_atomic_percent": {"B": 15.05, "O": 64.16, "Si": 20.79}, "how_its_cells_were_made": "The learned potential PET-MAD-S 1.6 cooled 6 melts of about 101 atoms (starting temperature 4400 to 4500 K) at 120 K/ps, with its pressure corrected to DFT's, to 45% of their starting temperature, and then to 300 K in a few ps. VASP, in r²SCAN+rVV10 without spin, then relaxed each glass's atoms and volume at 0 K. Springs kept the hot anions from pairing. So fast a quench leaves more disorder than a real glass has, and the composition may really crystallise or unmix.", "cell": "Number 1 of 6. One cell's values scatter about the glass's.", "atoms_in_the_cell": {"B": 16, "O": 66, "Si": 21}, "structure": {"method": "A learned potential's quench, last relaxed in r²SCAN+rVV10 by our DFT code.", "cubic_cell_side_angstrom": 11.204, "positions_angstrom": {"B": [[9.85, 4.11, 10.22], [2.73, 4.05, 8.5], [9.4, 4.49, 7.81], [2.34, 3.59, 1.6], [3.31, 8.24, 9.09], [1.48, 3.88, 3.94], [0.56, 9.98, 4.43], [7.81, 9.62, 3.27], [8.24, 0.06, 6.89], [4.47, 7.33, 4.72], [0.62, 9.6, 2.12], [4.15, 9.02, 6.73], [4.6, 9.21, 10.95], [4.23, 7.06, 2.39], [10.27, 10.06, 9.39], [10.38, 6.7, 2.8]], "O": [[7.67, 4.73, 1.81], [10.59, 10.2, 1.99], [6.42, 4.37, 4.11], [9.99, 3.86, 8.88], [1.39, 3.69, 2.59], [4.43, 5.96, 4.77], [2.96, 7.11, 1.93], [5.08, 0.9, 7.93], [4.8, 3.77, 6.1], [7.52, 7.01, 0.38], [0.37, 1.4, 7.12], [2.39, 3.71, 7.23], [2.44, 7.2, 8.92], [1.28, 9.7, 3.29], [0.3, 1.06, 0.75], [2.54, 0.23, 8.12], [0.38, 4.33, 4.63], [8.44, 5.41, 8.05], [5.3, 8.48, 0.69], [7.64, 10.07, 7.21], [9.46, 9.11, 8.82], [9.03, 4.18, 3.98], [7.24, 7.68, 8.14], [3.67, 5.82, 10.82], [5.0, 10.45, 10.57], [4.44, 7.98, 5.91], [7.43, 9.72, 0.05], [1.1, 8.84, 1.09], [7.37, 8.61, 2.44], [1.83, 4.74, 9.26], [8.96, 0.92, 1.27], [6.46, 2.96, 8.87], [7.09, 0.55, 9.62], [9.16, 7.93, 6.44], [7.64, 1.25, 7.19], [9.75, 6.97, 3.99], [0.53, 6.83, 2.68], [8.58, 9.31, 4.34], [3.4, 1.56, 6.02], [7.43, 2.34, 2.88], [10.2, 2.13, 4.98], [9.8, 4.21, 6.54], [4.54, 7.88, 3.48], [9.97, 10.53, 10.63], [6.55, 5.8, 6.31], [7.48, 10.93, 3.1], [3.97, 3.7, 8.99], [3.98, 8.83, 8.08], [4.06, 10.29, 6.25], [0.16, 10.54, 8.72], [8.96, 5.01, 10.72], [3.51, 8.63, 10.39], [5.57, 4.19, 11.09], [0.53, 0.04, 4.9], [2.01, 3.01, 0.42], [5.91, 5.53, 8.84], [10.64, 3.39, 11.08], [6.39, 0.81, 0.96], [1.01, 1.79, 9.57], [5.1, 6.14, 1.85], [11.09, 8.98, 5.05], [1.2, 6.44, 0.05], [3.58, 4.12, 1.74], [9.7, 6.36, 1.67], [2.64, 3.58, 4.58], [9.48, 11.2, 6.32]], "Si": [[7.56, 0.97, 2.08], [7.65, 3.91, 3.2], [6.92, 8.42, 0.9], [2.26, 6.07, 10.09], [7.03, 6.11, 7.82], [3.3, 3.17, 5.99], [6.53, 1.42, 8.38], [0.67, 2.34, 11.04], [6.49, 11.01, 10.9], [1.02, 0.68, 8.41], [1.46, 7.28, 1.42], [10.73, 0.9, 5.84], [9.65, 8.27, 4.95], [10.24, 0.07, 0.82], [5.57, 4.97, 5.33], [10.14, 3.74, 5.05], [4.5, 5.05, 0.78], [3.78, 0.44, 7.11], [8.45, 5.76, 0.86], [8.41, 8.7, 7.66], [5.46, 4.1, 9.46]]}}, "density": {"method": "The volume that VASP's r²SCAN+rVV10 gave after the learned potential's quench.", "known_error": "It was 4% from the measured density (root mean square) in 45 oxide glasses and dense films.", "g_per_cm3": 2.15}, "thermal_conductivity": {"method": "Calculated by the harmonic theory of Allen and Feldman, in r²SCAN+rVV10 without spin, by our plane-wave PAW DFT code. That relaxed the cell's atoms again at its volume, to 0.003 eV/Å, and found its force constants by perturbation theory, at 500 eV and Γ. They were interpolated to 4×4×4 wavevectors, with the long-ranged forces of the Born charges. A mode's diffusivity sums its couplings to the others by the heat flux, and we gave that sum's delta function a Gaussian's standard deviation of 1.7 meV, which is four spacings of the lower half of the modes. The modes have Bose–Einstein statistics, and the structure is frozen at every temperature. Anharmonicity, the long free paths of sound waves, any electrons' heat and a film's interfaces are left out.", "known_error": "It usually reads low, and it failed its check on films. For about 55 bulk oxide glasses at room temperature, it gave a median 0.8 of the measured value, and 0.65 to 1.1 for eight in ten. About a quarter of those were measured as diffusivities, which we multiplied by our own heat capacities. For 19 oxide and nitride films the median was 0.8 too, but that range was 0.5 to 1.6, and it predicted the changes between one laboratory's films no better than assuming none. In–Zn and In–Ga–Zn oxides read 0.45 to 0.75, and no oxide of Hf or Zr could be checked. Other temperatures are nearly unchecked, and the cold values can be much lower still, as Si₃N₄'s was at 100 K.", "at_300_k_w_per_m_k": 0.831, "along_x_y_and_z_at_300_k_w_per_m_k": [0.639, 0.823, 1.03], "by_temperature_w_per_m_k": {"100 K": 0.409, "150 K": 0.564, "200 K": 0.678, "250 K": 0.764, "300 K": 0.831, "400 K": 0.928, "500 K": 0.994, "600 K": 1.04}}, "dielectric_response": {"method": "Perturbation theory in r²SCAN+rVV10 by our DFT code, on a shifted 2×2×2 mesh, with the ions' part from the harmonic modes at Γ. One soft mode can dominate that part in a cell.", "known_error": "These weren't themselves checked against measurements. In 356 oxide cells both constants were a median 2% above those of a method in VASP, whose static constant erred by about 25% against measured oxides. That one was 1.6 to 1.8 times too high for five of nine films with much La or Zr, and only 0.4 to 0.6 of the four highest measured constants, those of Nb₂O₅, SrTa₂O₆, LaLuO₃ and a bismuth borate.", "electronic_dielectric_constant": 2.18, "static_dielectric_constant": 3.75, "mean_born_charges_e": {"B": 2.26, "O": -1.59, "Si": 3.29}}, "run_times": ["r²SCAN+rVV10 relaxation, perturbation theory with a field and Allen–Feldman sums in our DFT code (103 atoms): 420 s on 16 vCPUs (AMD EPYC)."]}